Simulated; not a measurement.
{"formula": "K2NiNp3O12", "space_group": "P-1", "property": "relaxed structure and formation energy", "method": {"name": "r²SCAN+U (U = 2.4 eV on Ni and 1 eV on Np)", "program": "dft", "known_error": "On 18 oxides and halides of Np and Pu in our tests, each left out of the fit of its elements' energies, it missed measured formation enthalpies by 0.04 eV per atom on average, but, partly against estimated enthalpies, it put some halides 0.05 to 0.27 too low."}, "notes": ["A learned potential took the relaxation's first steps, and DFT finished it. No distortion of lower symmetry was looked for, except any that an order of spins or orbitals brings, so the crystal may be unstable against one.", "The values with spin–orbit coupling rest on a further run, with no atom moved and the spins started along c. All the others leave it out.", "The hull is built from a list of measured and predicted phases of these elements, in the same method. Most of those were relaxed by a learned potential and then loosely by DFT, which in a few left the potential's cell as it was.", "The energies of the metals with a U, and of O₂, F₂ and Cl₂, each have a shift that is fitted to measured formation enthalpies.", "A label such as Np1 counts that element's sites, in the structure's order.", "The formation energy is relative to bcc K, Ni's fitted energy, Np's fitted energy and O₂'s fitted energy.", "Our list of phases has no other structure of this formula, so none was compared.", "The moments on neptunium are the spins alone, without the orbital moment, which opposes the spin and is usually as large or larger. The real moments on neptunium, and their order, may be quite different, or they may vanish.", "Neptunium has no stable isotope, so this crystal is radioactive.", "The formation energy isn't corrected for spin–orbit coupling.", "In our tests on oxides, the gap in r²SCAN with a U missed measured ones by 0.5 eV on average, and was about as often too wide as too narrow.", "With spin–orbit coupling a gap in r²SCAN+U is usually too narrow, so it needn't be nearer the real one than the gap without.", "r²SCAN+U can choose the wrong magnetic order, or give one to a crystal that really has none.", "With a U, an order of the d orbitals can distort a crystal far more than it really does."], "caution": "Some of these results are doubtful; see the notes after them.", "values": {"formation_energy_eV_per_atom": -2.407, "energy_above_hull_meV_per_atom": 91, "band_gap_eV": 1.48, "gap_is_direct": false, "least_direct_gap_eV": 1.5, "density_g_per_cm3": 5.51, "volume_Å3_per_atom": 17.4, "magnetic_order": "ferromagnetic", "kind_of_order_is_decided_in_this_method": true, "net_moment_μB_per_formula_unit": 3.0, "band_gap_with_spin_orbit_eV": 1.04, "dimensions_of_bonding": 3, "is_polar": false, "nearest_neighbours_Å": {"Np–O": 1.85, "Ni–O": 2.0, "K–O": 2.77}, "neighbours": {"K": "7 O at 2.77 to 3.41 Å [1 more O at 3.61 Å]", "Ni": "6 O (2 at 2.00, 2 at 2.04 and 2 at 2.05 Å) [NiO₆ octahedron, angles 87 to 93°]", "Np1": "6 O (2 at 1.85, 2 at 1.96 and 2 at 2.26 Å) [NpO₆ octahedron, uneven bonds, angles 87 to 93°]", "Np2": "6 O (2 at 1.87, 2 at 1.98 and 2 at 2.21 Å) [NpO₆ octahedron, uneven bonds]", "Np3": "6 O (2 at 1.88, 2 at 2.05 and 2 at 2.32 Å) [NpO₆ octahedron, uneven bonds]", "O1 and O2": "1 Np at 1.85 to 1.87 Å, 1 Ni at 2.04 to 2.05 Å and 1 K at 3.09 to 3.28 Å", "O3 and O4": "2 Np (1 at 1.96 to 1.98 and 1 at 2.26 to 2.32 Å) (135 to 139° apart) and 1 K at 2.99 to 3.09 Å", "O5": "1 Np at 1.88 Å, 1 Ni at 2.00 Å and 1 K at 2.77 Å", "O6": "2 Np at 2.05 and 2.21 Å (135° apart) and 2 K at 2.88 and 3.41 Å"}, "shortest_distances_of_other_pairs_Å": {"Ni–Np": 3.66, "K–Ni": 3.77, "K–Np": 3.77, "Np–Np": 3.94}, "lowest_mixture_of_other_formulas": [{"formula": "K2Np2O7", "space_group": "Imma", "share_of_atoms": 0.611, "formation_energy_eV_per_atom": -2.816, "structure_is_from": "Alexandria"}, {"formula": "NiNpO4", "space_group": "P2_1/c", "share_of_atoms": 0.333, "formation_energy_eV_per_atom": -2.33, "structure_is_from": "Alexandria"}, {"formula": "O2", "share_of_atoms": 0.056}], "energy_above_that_mixture_meV_per_atom": 91}, "structure": {"cell": {"a": 7.315, "b": 7.367, "c": 7.412, "alpha": 64.94, "beta": 65, "gamma": 65}, "sites": [["K", "2i", 0.4917, 0.672, 0.6992], ["Ni", "1a", 0, 0, 0], ["Np", "1b", 0, 0, 0.5], ["Np", "1c", 0, 0.5, 0], ["Np", "1d", 0.5, 0, 0], ["O", "2i", 0.0532, 0.0602, 0.6888], ["O", "2i", 0.0681, 0.6867, 0.0525], ["O", "2i", 0.0731, 0.6623, 0.7006], ["O", "2i", 0.3023, 0.9371, 0.3481], ["O", "2i", 0.3097, 0.9504, 0.9303], ["O", "2i", 0.3363, 0.3138, 0.947]], "relaxed_in": "r²SCAN+U (U = 2.4 eV on Ni and 1 eV on Np)", "before_relaxation": {"source": "a calculated one from the Alexandria database", "space_group": "R-3m", "cell": {"a": 7.879, "c": 17.53}, "sites": [["K", "6c", 0, 0, 0.3712], ["Ni", "3a", 0, 0, 0], ["Np", "9d", 0.5, 0, 0.5], ["O", "18h", 0.1264, 0.8736, 0.9364], ["O", "18h", 0.1295, 0.8705, 0.1933]]}}, "notes_on_the_results": {"notes": ["The crystal's relaxation moved far from the starting structure.", "The crystal's relaxation began in space group R-3m with 18 atoms in the primitive cell, and didn't keep that symmetry.", "Through its 6 O, Ni shares corners with 6 Np. Through its 6 O, each Np shares corners with 2 Ni and 4 Np (Np–O–Np 135 to 139°). That count leaves out K.", "Occupations of the d and f shells' natural orbitals, out of 1 for each spin, with U = 2.4 eV on Ni and 1 eV on Np: Ni, majority 0.99 × 3, 0.98 × 2 and minority 0.99 × 3, 0.15, 0.13; Np2, majority 0.54, 0.40, 0.25, 0.24, 0.23, 0.19, 0.00 and minority 0.51, 0.40, 0.26, 0.23, 0.21, 0.17, 0.00; Np1, majority 0.55, 0.43, 0.26, 0.24, 0.21, 0.19, 0.00 and minority 0.52, 0.42, 0.26, 0.22, 0.21, 0.17, 0.00; Np3, majority 1.00, 0.53, 0.36, 0.22, 0.16 × 2, 0.09 and minority 0.42, 0.26, 0.18, 0.13 × 2, 0.09, 0.00. These 5f orbitals are found without spin–orbit coupling, which would mix them, so the real states are combinations of them.", "The electrons with a U may settle in several states, and this is the lowest that a search found in this cell. The orbitals with a U have less symmetry than the starting structure, and the atoms were free to follow.", "The band gap runs from the top of the valence bands at Γ in the minority spin to the bottom of the conduction bands at Γ in the other. The least direct gap within one spin lies at Γ."]}, "run_times": {"relaxation_and_ground_state": ["The learned potential PET-OMat, first guess at the structure, which DFT may not use (18 atoms): 10 s on 4 vCPUs (AMD EPYC).", "r²SCAN+U single point, 8 runs (18 atoms): from 55 s (3×3×3 k-mesh, spin-polarised) to 3.7 min (36 k-points, spin-polarised) on 4 vCPUs (Intel Xeon), summing to 18 min.", "r²SCAN+U single point, 28 runs (spin-polarised): from 14 s (18 atoms, 36 k-points, light settings) to 26 min (72 atoms, 36 k-points) on 16 vCPUs, summing to 66 min.", "r²SCAN+U search for the lowest filling of the orbitals, 3 runs (18 atoms, spin-polarised, light settings): from 46 s (12 k-points) to 11 min (2×2×2 k-mesh) on 4 vCPUs (Intel Xeon), summing to 22 min.", "r²SCAN+U relaxation, 2 runs (18 atoms, spin-polarised, 16 steps): 3.9 min (3×3×3 k-mesh) and 9.0 min (60 k-points) on 16 vCPUs (Intel Xeon).", "r²SCAN+U single point with band energies, 3 runs (18 atoms, spin-polarised): from 17 s (3×3×3 k-mesh, bands at 14 k-points) to 1.9 min (144 k-points, bands at 60 k-points) on 16 vCPUs, summing to 3.5 min.", "r²SCAN+U+SOC single point with band energies, 2 runs (18 atoms, 3×3×3 k-mesh): 3.0 min (bands at 14 k-points) and 11 min (with a search for the band edges over many further k-points) on 16 vCPUs.", "Together these used 28 vCPU-hours."]}}